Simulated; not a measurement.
{"formula": "Na3Cr3NbS8", "space_group": "R-3m", "property": "magnetic ground state among collinear orders", "method": {"name": "r²SCAN", "program": "dft", "known_error": "On metals of V to Ni other than oxides and halides in our tests, it told rightly whether a magnet has a net moment or is an antiferromagnet in 82 of 96, made strong magnets' net moments 14% too large on average, and gave moments to 13 of 22 that have no magnetic order. Its competing phases and elements may have used any of our builds. Put on one zero, their energies agreed within 0.13 meV per atom in nine of ten, but about one magnetic run in fifty ended in another state."}, "notes": ["The moments are spins alone, and a site's is that within a sphere whose radius is about 0.4 of its atom's shortest bond.", "A label such as S1 counts that element's sites, in the structure's order.", "Without a U, r²SCAN can turn an insulating sulfide or selenide with moments into a metal, as r²SCAN did GaV₄S₈ in our tests, though most such metals had no gap in HSE06 either.", "r²SCAN can give a metal moments that are too large, or that the real one lacks, and can choose the wrong order."], "caution": "Some of these results are doubtful; see the notes after them.", "values": {"magnetic_order": "ferrimagnetic", "kind_of_order_is_decided_in_this_method": false, "net_moment_μB_per_formula_unit": 8.0, "magnetisation_T": 0.33, "site_moments_μB": {"Cr": 2.71, "Nb": -0.53, "S1": -0.04}, "spin_polarisation_at_fermi_level_percent": -100, "whole_band_gap_of_the_insulating_spin_eV": 1.45, "list_of_orders": [{"order": "parallel spins on Cr with Nb opposed", "energy_meV_per_magnetic_atom": 0}, {"order": "spins opposed in none of the Cr–Cr pairs at 3.52 Å and all at 6.93 Å", "energy_meV_per_magnetic_atom": 0.9}, {"order": "spins opposed in 2/3 of the Cr–Cr pairs at 3.52 Å and 1/3 at 6.93 Å", "energy_meV_per_magnetic_atom": 15.4}, {"order": "spins opposed in 2/3 of the Cr–Cr pairs at 3.52 Å and 2/3 at 6.93 Å", "energy_meV_per_magnetic_atom": 15.7}]}, "structure": {"cell": {"a": 7.044, "c": 19.868}, "sites": [["Na", "9d", 0.5, 0, 0.5], ["Cr", "9e", 0.5, 0, 0], ["Nb", "3a", 0, 0, 0], ["S", "6c", 0, 0, 0.2672], ["S", "18h", 0.1619, 0.8381, 0.5976]], "relaxed_in": "r²SCAN", "starting_structure": "a calculated one from the Alexandria database"}, "ground_state": {"method": "r²SCAN", "program": "dft", "energy_above_hull_meV_per_atom": 47}, "notes_on_the_results": {"notes": ["By their coarse meshes of k-points, the list's energies can be several meV off.", "The polarisation is averaged over about 0.1 eV, and is negative since it favours the minority spin.", "The magnetic order is undecided, since the lowest states are too close to rank with confidence. One of them has opposed spins and no net moment, and the values are for another. Spins are opposed in all of the Cr–Nb pairs at 3.52 Å.", "This is the lowest state found from ten collinear starts. The list's distances and energies, per Cr or Nb atom, are from rougher runs with fewer k-points, on the structure relaxed from parallel spins. With the full k-points, and relaxed only where that promised a gain, the best other state whose large spins aren't parallel lies 0.3 meV per Cr or Nb atom higher. The list leaves out further states, from +17.7 up.", "The ground state's Fermi level lies about 0.4 eV above a gap of about 0.7 eV, with 1 electron between them for every 15 atoms. It is a half-metal, with its gap in the majority spin."]}}